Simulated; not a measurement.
{"fragment": "Ti(NH3)I2", "formula": "TiH3NI2", "face": "TiN(100)", "about": "Part of a network of reactions for the thermal atomic layer deposition of TiN on itself. The slab was cut from the crystal at rev-vdW-DF2's lattice (a = 4.230 Å), and is 6.4 Å thick, with its lowest 50% of atoms held and N and Ti outermost. In rev-vdW-DF2 it had the lowest surface energy of 6 endings with the film's own formula, of 6 low-index faces that aren't polar, each in its smallest cell. In rev-vdW-DF2's tests of this slab with Cl, CO and an adatom, a finer k-mesh than the energies' moved an energy of adsorption by up to 0.03 eV (1.4%), a wider cell (where the site was the same) by 0.010 eV (0.5%), and more held layers by 0.12 eV (6.2%), where the percentages are of those energies' mean size. Its low work function can bring the program's warning of density in the vacuum, but 7.5 Å more vacuum moved the energies of NH₃, NH₂ and Br by under 0.001 eV (0.1% of their binding). Vibrations are taken on a rigid slab, so by the reduced mass the stretch of a bond to one of its N, other than H's, can be a quarter or more too low.", "method": "Plane-wave PAW DFT. rev-vdW-DF2 made the structures and vibrations, from starts that learned potentials proposed, and r²SCAN+rVV10, optB88-vdW and RPBE are single points on those structures. optB88-vdW is close kin to rev-vdW-DF2, so their agreement shows little, and RPBE has no dispersion, so it binds large fragments too weakly. A star marks what is adsorbed. Each fragment is alone in its cell on a clean face, where a film that grows is crowded and rough. Energies are electronic, with no zero-point energy unless they say so. The slab is Ti48N48, with its lowest 48 atoms held, in a cell of 1.07 nm² by 25 Å, with a dipole correction. Its k-mesh is 2×2 shifted for structures and 3×3 for energies, which are extrapolated from a Gaussian smearing of 0.2 eV. Each energy had a search for lower electronic states. rev-vdW-DF2's also tested for a magnet, and the other methods have spin only where it found one. Free molecules and solids were relaxed in rev-vdW-DF2 too, in cells and meshes of their own, and each method has one cutoff for them and the slab. Atoms count as bonded within 1.22 times the sum of their covalent radii plus 0.1 Å, and hollows of different stacking aren't told apart. Wavenumbers are with the slab held still, so by the reduced mass the stretch of a bond to one of its atoms is too low, by up to about half where that atom is much the lighter.", "search": "The learned potential PET-MAD relaxed 112 starts, which were made by docking it at random sites. It then tried 64 changes to the lowest. Another learned potential relaxed 144 more starts. DFT relaxed 5 of the proposed structures.", "known_errors": ["Against 9 binding energies of H, O and small molecules on Ru, Rh and Ir, derived from measurements, the mean absolute error was 0.33 eV (29% of the mean size) in rev-vdW-DF2, 0.49 (43%) in r²SCAN+rVV10, 0.33 (29%) in optB88-vdW and 0.29 (25%) in RPBE. In rev-vdW-DF2, all of them were too strong. RPBE's error is mostly that of NH₃ and two alkanes, which it binds too weakly or not at all. In rev-vdW-DF2, 7 differences between them of over 0.2 eV (0.61 on average) were 25% off, and 100% had the right sign. So rev-vdW-DF2 missed our pass mark (0.2 eV and 25%, with differences under 50% off and 85% right in sign). Trends between faces are barely tested. No measured case had a halogen, a precursor or a large ligand, or was on Mo or a compound.", "In all 26 whole reactions that were checked against tabulated enthalpies (of metal halides, carbonyls and RuO₄), all four methods put the way from the gaseous precursor to the film too far uphill, by a mean 1.6 to 1.9 eV a molecule (47% to 57% of the mean size). Their spread doesn't show this error, and how it's shared among the steps is unknown.", "A random 75 early fragments were searched again, about three times as hard and from another seed. In rev-vdW-DF2 that found a state over 0.1 eV lower (3% of a mean formation energy) in 6 of them, by at most 0.8 eV. The larger ones among them had had about 50 to 65 starts on PET-MAD, where later ones have 112."], "formation_energy_eV": {"reaction": "Ti(solid) + 2 HI(g) + NH3(g) → Ti(NH3)I2* + H2(g)", "rev-vdW-DF2": -4.58, "r²SCAN+rVV10": -5.13, "optB88-vdW": -4.86, "RPBE": -3.19, "range": "1.94 eV, 44% of their mean size (0.55 eV without RPBE)", "signs": "agree"}, "in_rev-vdW-DF2": {"bonded": "Ti to 1 N and 4 Ti; I to 1 Ti (×2)", "bonds_to_the_slab_Å": {"Ti1–N(s)": [1.94], "Ti1–Ti(s)": [2.77, 3.03, 3.03, 3.33], "I2–Ti(s)": [3.03], "I3–Ti(s)": [3.03]}, "own_bonds_Å": {"Ti1–I2": 2.71, "Ti1–I3": 2.71, "Ti1–N4": 2.26, "N4–H5": 1.03, "N4–H6": 1.02, "N4–H7": 1.02}, "bader_charge_e": 0.11, "bader_charges_e": {"Ti1": 1.32, "I2": -0.61, "I3": -0.61, "N4": -1.09, "H5": 0.37, "H6": 0.37, "H7": 0.37}, "work_function_eV": {"clean": 3.17, "with_it": 3.32}, "d_band_centre_of_the_bonded_atoms_when_clean_eV": 0.79, "moment_of_the_cell_μB": 0.77, "largest_move_of_a_slab_atom_Å": 0.13, "wavenumbers_cm-1": "28 33 40 59 71 83 92 109 137 139 256 266 356 519 542 1175 1580 1582 3301 3404 3435", "poses_and_their_eV_above_it_on_the_structures_mesh": [["Ti to 1 N and 4 Ti; I to 1 Ti (×2)", 0.0], ["Ti to 1 N and 4 Ti; I to 1 Ti (×2)", 0.12]], "structure_Å": "Ti1 0.00 0.00 1.98; I2 0.10 2.53 2.95; I3 1.07 -2.30 2.95; N4 -1.79 -0.35 3.30; H5 -1.54 -0.29 4.29; H6 -2.20 -1.28 3.15; H7 -2.53 0.34 3.13; Ti(s) -0.02 2.24 -0.07; Ti(s) 2.54 0.51 -0.12; Ti(s) -1.78 -0.36 -0.11; Ti(s) 0.84 -2.08 -0.07; N(s) 0.38 0.07 0.07"}, "run_times": ["a search for a fragment's poses with the learned potential PET-MAD (103 atoms): 371 s on 16 vCPUs (AMD EPYC).", "relaxations with a learned potential, and not DFT (103 atoms): 20 s on one shared H100.", "rev-vdW-DF2 relaxation of a slab, 6 runs (96 to 103 atoms): 72 to 602 s each on 16 vCPUs (AMD EPYC, Intel Xeon).", "rev-vdW-DF2 single point on a slab, with a search for lower electronic states, 2 runs (96 atoms): 53 to 339 s each on 16 vCPUs (AMD EPYC, Intel Xeon).", "r²SCAN+rVV10 single point on a slab, with a search for lower electronic states (96 atoms): 141 s on 16 vCPUs (AMD EPYC).", "optB88-vdW single point on a slab, with a search for lower electronic states (96 atoms): 53 s on 16 vCPUs (AMD EPYC).", "RPBE single point on a slab, with a search for lower electronic states (96 atoms): 125 s on 16 vCPUs (Intel Xeon).", "rev-vdW-DF2 single point on a slab, with a search for lower electronic states (103 atoms): 814 s on 32 vCPUs (Intel Xeon).", "rev-vdW-DF2 force constants of an adsorbate by finite differences in the DFT code, 2 runs (103 atoms): 444 to 1,233 s each on 16 vCPUs (AMD EPYC, Intel Xeon).", "r²SCAN+rVV10 single point on a slab, with a search for lower electronic states (103 atoms): 441 s on 32 vCPUs (Intel Xeon).", "optB88-vdW single point on a slab, with a search for lower electronic states (103 atoms): 196 s on 32 vCPUs (AMD EPYC).", "RPBE single point on a slab, with a search for lower electronic states (103 atoms): 347 s on 32 vCPUs (Intel Xeon)."]}